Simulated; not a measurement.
{"formula": "C20H14N2O8", "space_group": "P-1", "property": "orbital make-up of the electronic states", "method": {"name": "r²SCAN+rVV10, with Löwdin's projections of the states", "program": "our DFT code", "known_error": "In our tests on 61 crystals, our DFT code and VASP agreed within 0.05 eV on a centre and 1 point on a share nine times in ten, but another choice of orbitals often changes a share by 10 to 60% of itself, and typically moves a centre by 0.1 eV, or by 0.3 for an early metal's d and 0.7 for a metal's p."}, "notes": ["Our DFT code projects the states on free atoms' orbitals, made orthogonal by Löwdin's method, and our own script averages over energy, so counts and shares are approximate.", "A shell's centre is the mean energy of the middle 80% of its filled states, over all its element's atoms, and its marks are the means around their 10% and 90% points. Its count includes its share of the bonds, so a formally empty shell has one too.", "Energies are from the valence-band top, and states are counted down to −12 eV. A shell may have gaps between its marks, so its centre is a mean and needn't be a level. Weight in a distant band can pull a mark far out, and the centre too.", "The shares of the highest filled and the lowest empty state are means over any states that are degenerate with them. Those within 0.3 eV can differ, since a flatter band nearby can outweigh that state.", "The rest of the states lies in shells that aren't named, such as most elements' outer s, or in no orbital, as between the atoms."], "caution": "Some of these results are doubtful; see the notes after them.", "values": {"filled_shells": {"C 2p": {"electrons_per_atom": 2.5, "centre_eV": -5.93, "lower_mark_eV": -9.7, "upper_mark_eV": -2.1}, "H 1s": {"electrons_per_atom": 0.6, "centre_eV": -7.23, "lower_mark_eV": -10.8, "upper_mark_eV": -4.4}, "O 2p": {"electrons_per_atom": 4.7, "centre_eV": -4.55, "lower_mark_eV": -8.9, "upper_mark_eV": -0.9}, "N 2p": {"electrons_per_atom": 3.0, "centre_eV": -6.94, "lower_mark_eV": -10.3, "upper_mark_eV": -3.2}}, "shares_within_0.3_eV_of_the_valence_band_top_percent": {"O 2p": 69, "C 2p": 25, "H 1s": 1, "N 2p": 1, "the rest": 4}, "shares_within_0.3_eV_of_the_conduction_band_bottom_percent": {"C 2p": 79, "N 2p": 18, "O 2p": 1, "the rest": 2}, "shares_of_the_highest_filled_state_percent": {"O 2p": 70, "C 2p": 25, "N 2p": 1, "the rest": 4}, "shares_of_the_lowest_empty_state_percent": {"C 2p": 77, "N 2p": 19, "the rest": 3}}, "structure": {"cell": {"a": 3.629, "b": 10.012, "c": 12.196, "alpha": 67.95, "beta": 83.53, "gamma": 84.18}, "sites": [["C", "2i", 0.034, 0.2123, 0.2861], ["C", "2i", 0.0462, 0.659, 0.321], ["C", "2i", 0.0966, 0.9774, 0.4589], ["C", "2i", 0.1134, 0.7295, 0.1888], ["C", "2i", 0.1142, 0.29, 0.1677], ["C", "2i", 0.1684, 0.0673, 0.3347], ["C", "2i", 0.2879, 0.5373, 0.3171], ["C", "2i", 0.3677, 0.6018, 0.1907], ["C", "2i", 0.3788, 0.0071, 0.2588], ["C", "2i", 0.4502, 0.0898, 0.1403], ["H", "2i", 0.015, 0.4016, 0.1253], ["H", "2i", 0.1345, 0.7344, 0.6615], ["H", "2i", 0.2092, 0.8664, 0.4832], ["H", "2i", 0.2754, 0.3869, 0.4774], ["H", "2i", 0.3796, 0.2961, 0.0092], ["H", "2i", 0.3846, 0.9501, 0.9219], ["H", "2i", 0.4926, 0.8962, 0.2929], ["O", "2i", 0.005, 0.8409, 0.1117], ["O", "2i", 0.1418, 0.3043, 0.6015], ["O", "2i", 0.4095, 0.4147, 0.3936], ["O", "2i", 0.4344, 0.4323, 0.8861], ["N", "2i", 0.3186, 0.2281, 0.0985]], "relaxed_in": "r²SCAN+rVV10", "starting_structure": "a measured one from the Crystallography Open Database"}, "ground_state": {"method": "r²SCAN+rVV10", "program": "our DFT code", "energy_above_hull_meV_per_atom": 295, "magnetic_order": "none"}, "notes_on_the_results": {"notes": ["What a shell has below the lowest energy that is counted, as in the 2s bands of N, O and F, is left out, so its count can be short. That limit may run through a band here, so the marks and centres of H 1s and N 2p may depend on it.", "The remaining notes are on the crystal's structure and ground state.", "Its volume ends 6% smaller than in the measured structure from which it began. The calculation leaves out thermal and zero-point expansion.", "In our tests on crystals of molecules, so narrow a gap in r²SCAN+rVV10 was typically 25 to 40% narrower than HSE06's, which may itself be too narrow."]}, "run_times": {"this_property": ["Our DFT code, r²SCAN+rVV10 single point with density of states (44 atoms, 63 k-points, 480-point k-mesh for the density of states): 96 s on 16 vCPUs (AMD EPYC)."]}}